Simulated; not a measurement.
{"formula": "InTaS2", "space_group": "P6_3/mmc", "property": "plasma frequency and Fermi velocity", "method": {"name": "r²SCAN", "program": "The DFT code and BoltzTraP2 26.3.1", "known_error": "In our tests on 28 metals, its plasma frequencies missed the measured ones by 13% in the median and were mostly too high, most of all in the magnets Fe and FeSn, at 1.7 and 2.6 times the measured."}, "notes": ["BoltzTraP2 interpolated the bands from 320 irreducible k-points. The sums over the Fermi surface are at 300 K, without spin–orbit coupling. The plasma frequency is Drude's, unscreened. All electrons are taken to have one mean free path λ, which isn't calculated. Correlations that make electrons heavier are left out.", "The remaining notes are on the crystal's structure and ground state.", "A crystal with this formula and space group has been made, but this one began from another, predicted structure, and needn't have the same arrangement of atoms."], "structure": {"cell": {"a": 3.314, "c": 17.609}, "sites": [["In", "2a", 0, 0, 0], ["Ta", "2c", "1/3", "2/3", 0.25], ["S", "4e", 0, 0, 0.1618]], "relaxed_in": "r²SCAN", "starting_structure": "a calculated one from the Alexandria database"}, "values": {"plasma_frequency_eV": 3.96, "rms_fermi_velocity_1e5_m_per_s": 5.97, "resistivity_times_mean_free_path_1e-16_ohm_m2": 20.5, "lowest_plasma_frequency_eV": 3.13, "highest_plasma_frequency_eV": 4.31, "resistivity_times_mean_free_path_along_best_axis_1e-16_ohm_m2": 16.6, "resistivity_times_mean_free_path_along_worst_axis_1e-16_ohm_m2": 38.9}, "ground_state": {"method": "r²SCAN", "program": "dft", "energy_above_hull_meV_per_atom": 0, "magnetic_order": "none"}, "notes_on_the_results": {"notes": ["The plasma frequency is 4.31 eV in the ab plane and 3.13 along c, with a root mean square of 3.96. On their own k-mesh, these sums have 0.35 states per eV and atom at the Fermi level.", "The resistivity times λ is 16.6 × 10⁻¹⁶ Ω m² in the ab plane and 38.9 along c, with a harmonic mean of 20.5."]}, "run_times": {"this_property": ["r²SCAN single point with band energies, 2 runs (8 atoms, 432 k-points): 9 s (bands at 48 k-points) and 12 s (bands at 132 k-points) on 4 vCPUs (AMD EPYC).", "r²SCAN single point with band energies, 3 runs (8 atoms, 432 k-points, bands at 320 k-points): 8 to 16 s each on 16 vCPUs, summing to 39 s.", "BoltzTraP2, band interpolation and Boltzmann transport, 3 runs (8 atoms): from 9 s (5 bands, 320 irreducible k-points) to 12 s (6 bands, 132 irreducible k-points) on 4 vCPUs (AMD EPYC), summing to 31 s.", "Together these used 14 vCPU-minutes."]}}